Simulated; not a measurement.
{"formula": "TlLuTe2", "space_group": "R-3m", "property": "point defect", "of": {"defect": "Mg on Lu's site"}, "method": {"name": "HSE06 supercell at one k-point, with the atoms held where r²SCAN+rVV10 left them after a search in PBEsol, and corrected for its size", "program": "VASP 6.6.1, with our DFT code for the band gap and the permittivities, and pydefect 0.10.1 for the correction"}, "notes": ["Charges from +1 to −1 were calculated, in a supercell of 48 atoms whose images lie 12.1 Å apart. There, at one mean-value k-point, away from Γ, VASP relaxed eight defect structures with PBEsol, and then, with r²SCAN+rVV10, the best at each charge that the defect held. A relaxation stops, often at its first step in the second functional, once it is predicted to gain under 4 meV more in the first or 8 meV in the second, and that gain is counted. One that runs out of steps may have up to 50 meV left. The size correction (after Kumagai and Oba) uses a static permittivity of 19 to 23 by axis.", "Only the nearest neighbours are listed, so longer bonds may be left out.", "A shallow level's depth isn't the hybrid's own, since the model takes its mass and permittivity from the study in r²SCAN.", "The remaining notes are on the crystal's structure and ground state.", "Without spin–orbit coupling, a narrow gap in r²SCAN+rVV10 of a compound of Sb, Te, Hg or Tl can be too wide as well as too narrow.", "With spin–orbit coupling a gap in r²SCAN+rVV10 is usually too narrow, so it needn't be nearer the real one than the gap without."], "caution": "Some of these results are doubtful; see the notes after them.", "values": {"host_band_gap_eV": 0.96, "stable_charges": [0, -1], "transition_levels": [{"charges": "0/-1", "above_valence_band_eV": 0.0, "below_conduction_band_eV": 0.96, "kind": "shallow acceptor"}]}, "structure": {"cell": {"a": 4.336, "c": 24.289}, "sites": [["Tl", "3a", 0, 0, 0], ["Lu", "3b", 0, 0, 0.5], ["Te", "6c", 0, 0, 0.2369]], "relaxed_in": "r²SCAN+rVV10", "starting_structure": "a calculated one from the Materials Project"}, "ground_state": {"method": "r²SCAN+rVV10", "program": "our DFT code", "energy_above_hull_meV_per_atom": 0, "magnetic_order": "none"}, "notes_on_the_results": {"notes": ["VASP then ran HSE06 on two of the defect's structures and on the perfect cell, with the atoms held. Those are the states that were stable in r²SCAN or might become so, and the hybrid hasn't tested any other charge. The valence-band top is the perfect cell's highest level, moved by r²SCAN's step from its k-point to the true top, and the gap of 1.0 eV is HSE06's by our DFT code. These values leave out spin–orbit coupling, which narrows the ground state's gap by 0.14 eV.", "As the Fermi level rises through the gap, the defect's charge goes from 0 to −1. (0/−1) is shallow: no deeper state of its hole was found, and a hydrogen-like model with a calculated band mass of 0.21 free-electron masses binds it by under 0.01 eV. No positive state was found to be stable in the gap.", "Counting from the valence-band top, the study from r²SCAN+rVV10's energies, in the same gap, has (0/−1) shallow, under 0.01 eV from the valence-band top by a hydrogen-like model.", "At a charge of −1, it has 6 Te at 3.02 Å, where Lu had 6 Te at 3.03 Å.", "In HSE06 some of the charge is in a band at a charge of 0, so that state is left out.", "These further numbers aren't settled. A state at a charge of 0 isn't counted, since some of the charge is in a band. If it is counted, then by HSE06's own states, at 0 and −1, (0/−1) lies 0.59 eV inside the valence band. The energy of so spread a hole depends on the cell. At its one k-point, the perfect crystal's highest filled level lies 0.78 eV below the valence-band top, and the hole gains up to 0.08 eV by exchange with itself."], "on_the_method": {"known_error": "Only two deep acceptors' levels were checked, which were 0.06 and 0.13 eV deeper than measured."}}, "run_times": {"this_property": ["Our DFT code, r²SCAN single point, 2 runs (4 atoms): 6 s (81 k-points) and 7 s (338 k-points) on 4 vCPUs.", "Our DFT code, r²SCAN single point with band energies, 2 runs (4 atoms, 196 k-points): 7 s (bands at 14 k-points) and 10 s (bands at 99 k-points) on 4 vCPUs.", "Our DFT code, HSE06 single point with band energies (4 atoms, 108 k-points, bands at 3 k-points): 43 s on 16 vCPUs (Intel Xeon).", "Our DFT code, r²SCAN single point with band energies (4 atoms, 196 k-points, bands at 4 k-points): 11 s on 4 vCPUs (Intel Xeon).", "Our DFT code, r²SCAN DFPT Γ-point phonons, permittivity and Born charges with their ground state (4 atoms, 108 k-points, 256-point k-mesh for the density and further k-points of its own for the field's response): 3.2 min on 4 vCPUs (Intel Xeon).", "pydefect, finite-size charge corrections, 8 runs: 2 s each on 4 vCPUs (AMD EPYC), summing to 16 s.", "Its runs, timed or not, include those on the perfect crystal, and the semilocal search for the defect's structures."]}}